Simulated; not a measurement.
{"defect": "Mg in place of Ga", "place": "0.2 Å into the amorphous InGaZnO₄ from interface 2, amorphous InGaZnO₄ over amorphous Al₂O₃", "stack": "amorphous Al₂O₃ on amorphous InGaZnO₄", "series": ["an impurity on one Ga site of amorphous InGaZnO₄ (at atom Ga9) in a stack of amorphous Al₂O₃ on amorphous InGaZnO₄, by its element"], "model": "The clean cell has 270 atoms and is 11.0 × 11.0 Å in the plane. It repeats 14 Å of amorphous InGaZnO₄ and 11 Å of amorphous Al₂O₃, with no vacuum. The periodic stack has 14 Å of amorphous InGaZnO₄ and 11 Å of amorphous Al₂O₃, with two abrupt interfaces and no hydrogen. Both glasses were melted and quenched together, with walls to keep their cations from mixing, on the learned potential NEP89, and then annealed on the learned potential PET-MAD, while a restraint kept the layers from polarising along the normal. This one was chosen from 8 that r²SCAN relaxed, by their energies, gaps, built-in fields and odd coordinations. r²SCAN aged it by keeping whichever of 630 local disturbances lowered it, and relaxed its atoms and its period at a fixed area. The disorder of so small a cell leaves a built-in field of about 0.4 V/nm in the amorphous InGaZnO₄, in r²SCAN. It is one model of many possible local structures.", "method": "Plane-wave PAW DFT in our DFT code, with waves that fade out about a cutoff of 510 eV and end at 561, the one k-point (¼, ¼, ¼) and 0.01 eV of Gaussian smearing. The meta-GGA r²SCAN and the screened hybrid HSE06 each relaxed all the atoms, at a fixed lattice. The learned potential PET-MAD, which knows no charge, relaxed 46 starts near this site and proposed 18 forms. Rough neutral single points, and then the relaxed states' orbitals, suggested which charges could be stable with the Fermi level between about -0.1 and 4.2 eV on HSE06's scale below. No charge past ±4 was tried, nor past ±2 in a cell that differs from the clean one only by an O atom or an added H. r²SCAN relaxed the likeliest forms, and some that were built by rule, with the charge +1, 0 or −1. In each charge that it held, it also relaxed any new form among the lowest two that another learned potential found from those forms and 32 or more distortions. That search had two rounds, whose starts and forms are counted together, repeats included. The second had more and other distortions, and handed up to twice as many forms to r²SCAN. HSE06 relaxed the lowest of them and further starts, with the charge +1, 0 or −1. Each charge's lowest state was then solved again, in every functional, with a free spin and a search for lower electronic states. A charge counts only if it stays at the defect. Its periodic images are removed by this study's own solution of Komsa and Pasquarello's model, with a Gaussian charge and a fitted dipole between layers of calculated permittivity, lined up at the far atoms. As a check, HSE06 relaxed each state again in a cell of twice the area, without that search. A layer's band edges are calculated apart, in the same functional on a k-mesh, and lined up by the potential at its inner atoms. They are the bulk material's, and lack a thin layer's confinement, though a monolayer's are those of the lone sheet. A crystal's have r²SCAN's shift from spin–orbit coupling, which nothing else has, and a glass's lie in the tails of its bands. No energy has vibrations or temperature.", "known_errors": "Against 10 measured levels of dangling bonds at Si and SiC under SiO₂, HSE06 was 0.58 eV off on average (28% of the gap). That failed our check, as it did no better between like cases than predicting no change. On Si its +1/0 levels were on average 0.31 eV too low (28%), and its 0/−1 levels 0.13 eV too high (12%). On SiC those of a C adatom over a second-layer C, which may not be the measured centre, were 2.01 eV too high (62%). Against 46 measured levels of main-group defects in bulk crystals, placed in the middle of such stacks' channels, HSE06 gave a value for 43, and was 0.13 eV off on average (7% of the gap). That missed our marks, but beat predicting no change between like cases. Against 24 measured levels of transition metals placed likewise, HSE06 was 0.18 eV off on average (13% of the gap). That passed our check. Against 9 measured levels in insulators, which are less surely assigned, HSE06 gave a value for 7, and was 0.54 eV off on average (8% of the insulator's calculated gap), mostly too low. That missed our marks, but beat predicting no change between like cases. Against 36 measured valence offsets at insulators, HSE06 was 0.73 eV off on average (36% of their size), mostly too low. That missed our marks, but beat predicting no change between like cases. HSE06's isotropic hyperfine couplings were a median of 22% from 9 measured ones. That missed our marks, but beat predicting no change between like cases. This stack's HSE06 barrier for holes from amorphous InGaZnO₄ into amorphous Al₂O₃, as a mean over its interfaces, is 1.21 eV (127%) under one laboratory's measurement, and has the opposite sign, so which side's band edge is the higher is probably wrong here. A 4×4 k-mesh moved r²SCAN's formation energies of seven defects by up to 0.03 eV (about 1%) in a stack on Si that is 12 Å wide, and a Si vacancy's by 0.18 eV (about 5%) in one of 11 Å. The search for forms had one round unless the method says two, and it can miss a lower one, above all in a glass. After one round, a harder search put some charge over 0.1 eV lower in r²SCAN in 18 of 70 random defects, by 0.55 eV on average (19% of those formation energies) and up to 1.3. After two, a third round did so in 8 of 50 others, by 0.47 eV on average (23% of those formation energies) and up to 1.0. A state with fewer than two unpaired electrons had our DFT code's light search for lower electronic states, and its standard one lowered none of 180 such states. In 139 defects, VASP's r²SCAN levels on the same structures differed by 0.02 eV on average (0.8% of the first layer's HSE06 gap).", "notes": ["In HSE06's charge +1 the stack's own anions have bonded to each other (O93–O128), which takes two holes. A level that makes such a bond may be the stack's own, and the search reaches it beside only some defects.", "A level within about 1 eV of an edge of amorphous InGaZnO₄ may be that of a carrier which the glass traps by itself, beside the defect.", "In HSE06 the valence band of amorphous Al₂O₃ reaches into the gap of amorphous InGaZnO₄, to 0.13 eV, so a level or a Fermi level under that lies in that band."], "conventions": "Edges, levels and orbitals count from each functional's own valence edge of amorphous InGaZnO₄, where that layer comes nearest to the defect. A formation energy has the Fermi level there, and exchanges atoms with hcp Mg and α-Ga. A solid element has its r²SCAN structure, a dense k-mesh, and no spin unless it's Cr, Mn, Fe, Co or Ni. A hybrid's energy for a metal is a doubtful zero, as the program often warned there of an unstable state, and its search lowered Co and Ni by 0.1 to 0.3 eV an atom. Atoms keep their numbers in the clean stack. The near atoms' places count from the defect's centre, with z across the layers. Each is at its periodic image nearest that, so a bond may cross the cell's edge. An IAO charge is an atom's charge in our DFT code's intrinsic atomic orbitals. A distortion includes any shift of whole layers against each other, which so small a cell can exaggerate.", "the_site_in_the_clean_stack_in_HSE06": {"atoms": [{"atom": "Ga9", "bonds_angstrom": ["O 1.860", "O 1.880", "O 2.010", "O 2.024", "O 2.110"], "iao_charge": 1.07}]}, "band_edges_eV": {"HSE06": {"amorphous InGaZnO₄": {"valence": 0.0, "conduction": 2.62}, "amorphous Al₂O₃": {"valence": 0.13, "conduction": 5.57}}, "HISS": {"amorphous InGaZnO₄": {"valence": 0.0, "conduction": 3.55}, "amorphous Al₂O₃": {"valence": 0.06, "conduction": 6.57}}, "TASK": {"amorphous InGaZnO₄": {"valence": 0.0, "conduction": 2.47}, "amorphous Al₂O₃": {"valence": 0.02, "conduction": 6.14}}, "r²SCAN": {"amorphous InGaZnO₄": {"valence": 0.0, "conduction": 1.51}, "amorphous Al₂O₃": {"valence": 0.1, "conduction": 4.47}}}, "lowest held charges as the Fermi level rises through the gap of amorphous InGaZnO₄": {"HSE06": ["+1", "−1"], "HISS": ["+1", "−1"], "TASK": ["+1", "−1"], "r²SCAN": ["+1", "0", "−1"]}, "charge_transition_levels": [{"charges": "+1/0", "eV": {"HSE06": 1.88, "HISS": 2.53, "TASK": 0.57, "r²SCAN": 0.72}, "against amorphous InGaZnO₄": {"in the gap": ["HSE06", "HISS", "TASK", "r²SCAN"]}, "in_HSE06": {"both_charges_can_be_the_lowest": false, "mass_weighted_distortion_angstrom_root_u": 5.1, "note": "The two charges differ in their bonds, so the distortion and any relaxation energy include that rebonding, which may have a barrier.", "from the edges of amorphous InGaZnO₄, eV": {"over_valence": 1.88, "under_conduction": 0.74}, "from the edges of amorphous Al₂O₃, eV": {"over_valence": 1.75, "under_conduction": 3.69}, "eV in a cell of twice the area": 1.88}}, {"charges": "+1/−1", "eV": {"HSE06": 1.74, "HISS": 2.32, "TASK": 0.55, "r²SCAN": 0.76}, "against amorphous InGaZnO₄": {"in the gap": ["HSE06", "HISS", "TASK", "r²SCAN"]}, "in_HSE06": {"both_charges_can_be_the_lowest": true, "mass_weighted_distortion_angstrom_root_u": 11.0, "note": "The two charges differ in their bonds, so the distortion and any relaxation energy include that rebonding, which may have a barrier.", "from the edges of amorphous InGaZnO₄, eV": {"over_valence": 1.74, "under_conduction": 0.88}, "from the edges of amorphous Al₂O₃, eV": {"over_valence": 1.61, "under_conduction": 3.82}, "eV in a cell of twice the area": 1.77}}, {"charges": "0/−1", "eV": {"HSE06": 1.61, "HISS": 2.12, "TASK": 0.52, "r²SCAN": 0.81}, "against amorphous InGaZnO₄": {"in the gap": ["HSE06", "HISS", "TASK", "r²SCAN"]}, "in_HSE06": {"both_charges_can_be_the_lowest": false, "mass_weighted_distortion_angstrom_root_u": 7.8, "note": "The two charges differ in their bonds, so the distortion and any relaxation energy include that rebonding, which may have a barrier.", "from the edges of amorphous InGaZnO₄, eV": {"over_valence": 1.61, "under_conduction": 1.02}, "from the edges of amorphous Al₂O₃, eV": {"over_valence": 1.48, "under_conduction": 3.96}, "at the fixed atoms of charge 0": {"vertical_level_eV": 3.32, "relaxation_energy_eV": 1.71}, "eV in a cell of twice the area": 1.66}}], "U = E(q+1) + E(q−1) − 2E(q), in eV, by q": {"0": {"HSE06": -0.27, "HISS": -0.41, "TASK": -0.04, "r²SCAN": 0.1}}, "charge_states": [{"charge": "+1", "formation_energy_eV": {"HSE06": -2.42, "HISS": -3.08, "r²SCAN": -1.46}, "in_HSE06": {"net_spin_moment_mu_B": 0, "atoms": [{"atom": "Mg271", "bonds_angstrom": {"O89": 1.968, "O128": 1.982, "O92": 2.007, "O97": 2.043, "O93": 2.1}, "iao_charge": 1.7}, {"atom": "Ga17", "bonds_angstrom": {"O64": 1.796, "O243": 1.843, "O95": 1.849, "O238": 1.971}, "bond_angles_degrees": [90.4, 95.7, 109.5, 111.6, 118.2, 126.4], "iao_charge": 1.06, "iao_charge_in_the_clean_stack": 1.06}, {"atom": "O131", "bonds_angstrom": {"Ga19": 1.82, "Zn45": 1.844, "In22": 2.127}, "bond_angles_degrees": [103.5, 120.1, 135.2], "iao_charge": -0.98, "iao_charge_in_the_clean_stack": -0.95}], "new_bonds_angstrom": {"O89–Mg271": 1.97, "O92–Mg271": 2.01, "O93–O128": 1.47, "O93–Mg271": 2.1, "O97–Mg271": 2.04, "O128–Mg271": 1.98}, "broken_bonds_angstrom": {"Ga17–O131": 2.83}, "largest_move_of_a_host_atom_angstrom": {"within 5 Å": 0.84, "beyond": 0.14}, "included_correction_for_periodic_images_eV": 0.02, "near_atoms_angstrom": {"Mg271": [-0.06, -0.06, -0.11], "O128": [1.12, -0.25, 1.47], "O93": [0.98, 1.19, 1.21], "O89": [-1.6, 0.94, -0.81], "O97": [1.09, -0.25, -1.79], "O92": [-0.69, -1.88, -0.69], "O96": [-2.32, -0.55, 0.9], "Al143": [-2.51, -1.14, -0.87], "Al187": [0.45, -2.09, -2.06], "Ga5": [-2.48, 1.61, 0.79], "Al170": [2.85, 0.19, -1.58], "Al160": [-1.64, 2.04, -2.22], "Zn51": [3.06, -0.87, 1.36], "O252": [3.29, -1.2, -0.59], "Al165": [0.63, 0.38, -3.52], "Ga19": [-2.27, -1.67, 2.3], "Zn45": [0.8, -0.84, 3.47], "Zn48": [0.26, 2.14, 2.96], "O131": [-0.73, -1.85, 3.26], "O238": [-3.47, -1.11, 3.63], "In22": [-0.77, -3.88, 3.89], "O243": [-1.91, 0.4, 5.25], "Ga17": [-2.55, -1.32, 5.36], "O64": [-1.58, -2.81, 5.63], "O95": [-4.1, -1.4, 6.37]}}, "change of HSE06's formation energy in a cell of twice the area, eV": 0.0, "higher_forms_without_the_electronic_search": {"r²SCAN": [{"eV_higher": 0.69, "net_spin_moment_mu_B": 0, "new_bonds_angstrom": {"Zn48–O128": 2.03, "Zn51–O93": 2.1, "O89–Mg271": 1.96, "O92–Mg271": 2.0, "O93–O128": 1.51, "O93–Mg271": 2.01, "O97–Mg271": 2.03, "O128–Mg271": 2.01, "Al170–O222": 2.19}, "broken_bonds_angstrom": {"Ga17–O131": 3.04, "Zn45–O128": 2.39, "Zn48–O93": 2.93, "Zn50–O243": 2.55, "Zn51–O128": 2.98, "Al165–O222": 2.65}}]}}, {"charge": "0", "formation_energy_eV": {"HSE06": -0.54, "HISS": -0.56, "r²SCAN": -0.74}, "in_HSE06": {"net_spin_moment_mu_B": 1, "atoms": [{"atom": "Mg271", "bonds_angstrom": {"O128": 1.96, "O93": 2.011, "O89": 2.033, "O92": 2.08, "O97": 2.105}, "iao_charge": 1.68}, {"atom": "O128", "bonds_angstrom": {"Zn51": 1.918, "Zn45": 1.932, "Mg271": 1.96}, "bond_angles_degrees": [102.0, 119.4, 134.9], "iao_charge": -1.07, "iao_charge_in_the_clean_stack": -1.12}, {"atom": "O93", "bonds_angstrom": {"Zn48": 1.988, "Mg271": 2.011, "In26": 2.14}, "bond_angles_degrees": [100.0, 123.6, 135.0], "iao_charge": -0.94, "iao_charge_in_the_clean_stack": -0.95}], "new_bonds_angstrom": {"O89–Mg271": 2.03, "O92–Mg271": 2.08, "O93–Mg271": 2.01, "O97–Mg271": 2.11, "O128–Mg271": 1.96}, "largest_move_of_a_host_atom_angstrom": {"within 5 Å": 0.37, "beyond": 0.09}, "hirshfeld_spins": {"O128": 0.52, "O93": 0.44}, "hyperfine_couplings_MHz": [{"atom": "O128", "isotope": "O-17", "isotropic": -65.4, "principal_values": [-243.5, 23.5, 23.7]}, {"atom": "O93", "isotope": "O-17", "isotropic": -70.9, "principal_values": [-220.0, 3.1, 4.3]}, {"atom": "Zn51", "isotope": "Zn-67", "isotropic": -14.6, "principal_values": [-15.7, -14.3, -13.9]}, {"atom": "Zn45", "isotope": "Zn-67", "isotropic": -12.2, "principal_values": [-13.9, -12.3, -10.4]}], "localised_orbitals": [{"eV": 2.96, "spin": "down", "filling": 0.0, "share_on_the_near_atoms": 0.86, "largest_shares": {"O128": 0.44, "O93": 0.37}}], "included_correction_for_periodic_images_eV": 0.0, "near_atoms_angstrom": {"Mg271": [0.0, 0.0, 0.0], "O128": [1.02, -0.73, 1.51], "O93": [0.91, 1.45, 1.05], "O89": [-1.62, 0.91, -0.83], "O92": [-0.68, -1.84, -0.7], "O97": [1.12, -0.21, -1.77], "O96": [-2.3, -0.51, 0.93], "Al143": [-2.47, -1.08, -0.86], "Al187": [0.51, -2.0, -2.02], "Ga5": [-2.49, 1.59, 0.8], "Al170": [2.88, 0.21, -1.56], "Zn51": [2.93, -0.84, 1.38], "Al160": [-1.65, 2.04, -2.2], "Zn48": [0.28, 2.08, 2.83], "Al165": [0.65, 0.42, -3.49], "O252": [3.34, -1.17, -0.56], "Zn45": [0.73, -0.87, 3.41], "In26": [2.83, 2.4, 0.98]}}, "change of HSE06's formation energy in a cell of twice the area, eV": 0.0}, {"charge": "−1", "formation_energy_eV": {"HSE06": 1.07, "HISS": 1.56, "r²SCAN": 0.07}, "in_HSE06": {"net_spin_moment_mu_B": 0, "atoms": [{"atom": "Mg271", "bonds_angstrom": {"O93": 1.96, "O92": 2.052, "O128": 2.172, "O89": 2.217, "O97": 2.283, "O96": 2.38}, "iao_charge": 1.66}, {"atom": "Ga15", "bonds_angstrom": {"O77": 1.831, "O88": 1.831, "O100": 1.873, "O128": 2.038}, "bond_angles_degrees": [87.3, 93.3, 94.2, 115.3, 120.8, 123.7], "iao_charge": 0.95, "iao_charge_in_the_clean_stack": 0.98}, {"atom": "O63", "bonds_angstrom": {"Ga20": 1.874, "Zn49": 1.942, "Zn52": 1.957}, "bond_angles_degrees": [102.1, 106.1, 115.0], "iao_charge": -1.05, "iao_charge_in_the_clean_stack": -1.0}], "new_bonds_angstrom": {"Ga15–O128": 2.04, "O89–Mg271": 2.22, "O92–Mg271": 2.05, "O93–Mg271": 1.96, "O96–Mg271": 2.38, "O97–Mg271": 2.28, "O128–Mg271": 2.17}, "broken_bonds_angstrom": {"Ga15–O63": 2.35}, "largest_move_of_a_host_atom_angstrom": {"within 5 Å": 0.55, "beyond": 0.22}, "included_correction_for_periodic_images_eV": 0.05, "near_atoms_angstrom": {"Mg271": [0.07, -0.17, 0.24], "O89": [-1.57, 0.89, -0.8], "O93": [1.04, 1.33, 1.05], "O92": [-0.63, -1.86, -0.69], "O97": [1.15, -0.22, -1.77], "O96": [-2.17, -0.53, 0.95], "O128": [1.1, -1.42, 1.69], "Al143": [-2.4, -1.07, -0.85], "Al187": [0.56, -1.98, -2.02], "Ga5": [-2.46, 1.61, 0.78], "Zn51": [2.84, -0.74, 1.36], "Al170": [2.89, 0.24, -1.56], "Al160": [-1.62, 2.02, -2.18], "Zn48": [0.31, 2.07, 2.71], "O252": [3.33, -1.14, -0.54], "Al165": [0.67, 0.42, -3.48], "Zn45": [0.6, -0.81, 3.45], "Ga15": [1.94, -3.05, 2.58], "O88": [3.37, -2.81, 1.47], "O77": [0.53, -4.15, 2.21], "O100": [1.91, -2.27, 4.28], "Ga20": [2.55, 4.3, 3.7], "Zn49": [4.22, -4.9, 1.61], "O63": [3.13, -4.98, 3.22], "Zn52": [4.31, -4.51, 4.7]}}, "change of HSE06's formation energy in a cell of twice the area, eV": 0.05, "higher_forms_without_the_electronic_search": {"r²SCAN": [{"eV_higher": 0.04, "net_spin_moment_mu_B": 0, "new_bonds_angstrom": {"O89–Mg271": 2.18, "O92–Mg271": 2.1, "O93–Mg271": 1.98, "O96–Mg271": 2.44, "O97–Mg271": 2.24, "O128–Mg271": 2.02}}, {"eV_higher": 0.45, "net_spin_moment_mu_B": 0, "new_bonds_angstrom": {"Ga15–O128": 1.96, "Zn49–O88": 2.25, "Zn51–O93": 2.12, "O89–Mg271": 2.1, "O92–Mg271": 2.03, "O93–Al170": 2.05, "O93–Mg271": 1.96, "O96–Mg271": 2.45, "O97–Mg271": 2.23, "O128–Mg271": 2.17, "Al170–O222": 2.11}, "broken_bonds_angstrom": {"Ga15–O63": 2.58, "Zn48–O93": 3.37, "Zn51–O88": 2.35, "Al165–O222": 2.7}}, {"eV_higher": 1.17, "net_spin_moment_mu_B": 0, "new_bonds_angstrom": {"Ga15–O128": 1.92, "In39–O117": 2.39, "Zn49–O88": 2.11, "Zn51–O93": 2.09, "O86–Al185": 1.96, "O89–Mg271": 2.0, "O92–Mg271": 1.99, "O93–Mg271": 2.07, "O96–Mg271": 2.19, "O97–Mg271": 2.18, "O116–Al143": 1.88, "O139–Al141": 2.17}, "broken_bonds_angstrom": {"Ga5–O96": 2.51, "In39–O72": 3.05, "Zn51–O88": 2.69, "O86–Al143": 2.93, "O89–Al143": 3.09, "O92–Al143": 3.08}}]}}], "agreement_of_the_functionals": {"formation_energies_of_one_sign": "3 of 3"}, "run_times": ["r²SCAN relaxation in our DFT code, 11 runs (270 atoms): 71 to 498 s each on 16 vCPUs (AMD EPYC, AMD EPYC 9755, Intel Xeon 6975P-C).", "search of the defect's forms with the learned potential PET-MAD, 2 runs (270 atoms): 278 to 323 s each on 16 vCPUs (AMD EPYC).", "r²SCAN single point with a search for lower states in our DFT code (270 atoms): 135 s on 16 vCPUs (AMD EPYC).", "r²SCAN rough single points on the proposed forms in our DFT code, 3 runs (270 atoms): 56 to 202 s each on 16 vCPUs (AMD EPYC, AMD EPYC 9755).", "relaxations with a learned potential, and not DFT, 6 runs (270 atoms): 5 to 18 s each on one shared H100.", "r²SCAN single point with a search for lower states in our DFT code, 3 runs (270 atoms): 14 to 26 s each on one H100.", "r²SCAN relaxation in our DFT code, 11 runs (270 atoms): 12 to 41 s each on one H100.", "HSE06 relaxation in our DFT code (270 atoms): 19 s on one H200.", "HSE06 single point with a search for lower states in our DFT code (270 atoms): 35 s on one H200.", "HSE06 relaxation in our DFT code, 6 runs (270 to 540 atoms): 19 to 94 s each on one H100.", "HSE06 single point with a search for lower states in our DFT code, 4 runs (270 atoms): 39 to 85 s each on one H100.", "HISS single point with a search for lower states in our DFT code, 4 runs (270 atoms): 54 to 70 s each on one H100.", "TASK single point with a search for lower states in our DFT code, 3 runs (270 atoms): 13 to 16 s each on one H100.", "TASK single point with a search for lower states in our DFT code (270 atoms): 129 s on 16 vCPUs (AMD EPYC).", "HSE06 relaxation in our DFT code (540 atoms): 555 s on 60 vCPUs (Intel Xeon)."]}